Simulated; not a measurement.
{"formula": "Mg2Pd6BAs", "space_group": "P-1", "property": "relaxed structure and formation energy", "method": {"name": "r²SCAN", "program": "dft", "known_error": "On alloys and other crystals with few anions or none in our tests, it missed measured formation enthalpies by 0.05 eV per atom and volumes by 1.5% on average. Its competing phases and elements may have used any of our builds. Put on one zero, their energies agreed within 0.13 meV per atom in nine of ten, but about one magnetic run in fifty ended in another state."}, "notes": ["A learned potential took the relaxation's first steps, and DFT finished it. No distortion of lower symmetry was looked for, except any that an order of spins or orbitals brings, so the crystal may be unstable against one.", "The hull is built from a list of measured and predicted phases of these elements, in the same method. Most of those were relaxed by a learned potential and then loosely by DFT, which in a few left the potential's cell as it was.", "In our tests the cohesive energies of 22 transition metals missed by 0.4 eV per atom on average, and a compound carries its elements' errors in proportion.", "The states at the Fermi level are averaged over about 0.1 eV.", "A label such as Pd1 counts that element's sites, in the structure's order.", "Our list of phases has no other structure of this formula, so none was compared."], "structure": {"cell": {"a": 5.448, "b": 5.68, "c": 5.883, "alpha": 73.18, "beta": 73.31, "gamma": 65.95}, "sites": [["Mg", "2i", 0.2013, 0.312, 0.2822], ["Pd", "2i", 0.1346, 0.8527, 0.321], ["Pd", "2i", 0.2762, 0.6657, 0.8755], ["Pd", "2i", 0.3092, 0.1672, 0.828], ["B", "1a", 0, 0, 0], ["As", "1h", 0.5, 0.5, 0.5]], "relaxed_in": "r²SCAN", "before_relaxation": {"source": "a calculated one from the Alexandria database", "space_group": "P-1", "cell": {"a": 5.515, "b": 5.733, "c": 5.965, "alpha": 72.83, "beta": 72.7, "gamma": 65.32}, "sites": [["Mg", "2i", 0.201, 0.3105, 0.281], ["Pd", "2i", 0.134, 0.8516, 0.3202], ["Pd", "2i", 0.2774, 0.664, 0.8753], ["Pd", "2i", 0.3095, 0.166, 0.8261], ["B", "1a", 0, 0, 0], ["As", "1h", 0.5, 0.5, 0.5]]}}, "values": {"formation_energy_eV_per_atom": -0.47, "energy_above_hull_meV_per_atom": 96, "cohesive_energy_eV_per_atom": 4.18, "band_gap_eV": 0.0, "states_at_fermi_level_per_eV_per_atom": 0.34, "unenhanced_sommerfeld_coefficient_mJ_per_K2_per_mol_of_atoms": 0.81, "density_g_per_cm3": 8.22, "volume_Å3_per_atom": 15.61, "magnetic_order": "none", "dimensions_of_bonding": 3, "is_polar": false, "nearest_neighbours_Å": {"Pd–B": 2.05, "Pd–As": 2.41, "Mg–Pd": 2.69}, "neighbours": {"Mg": "10 Pd at 2.69 to 3.24 Å, 1 As at 2.97 Å, 1 B at 3.38 Å and 1 Mg at 3.47 Å [1 more As at 3.47 Å]", "Pd1": "1 B at 2.05 Å, 1 As at 2.41 Å (B–Pd–As 140°), 3 Mg (1 at 2.71, 1 at 2.72 and 1 at 3.01 Å) and 6 Pd at 2.77 to 3.05 Å", "Pd2": "1 B at 2.06 Å, 1 As at 2.44 Å, 3 Mg (1 at 2.69, 1 at 2.77 and 1 at 2.95 Å) and 6 Pd at 2.85 to 3.07 Å", "Pd3": "1 B at 2.13 Å, 1 As at 2.59 Å, 7 Pd at 2.85 to 3.07 Å and 4 Mg at 2.85 to 3.24 Å", "B": "6 Pd (2 at 2.05, 2 at 2.06 and 2 at 2.13 Å) [BPd₆ octahedron, angles 86 to 94°]", "As": "6 Pd (2 at 2.41, 2 at 2.44 and 2 at 2.59 Å) and 2 Mg at 2.97 Å"}, "lowest_mixture_of_other_formulas": [{"formula": "Mg2Pd6B", "space_group": "Fm-3m", "share_of_atoms": 0.811, "formation_energy_eV_per_atom": -0.598, "structure_is_from": "Alexandria"}, {"formula": "PdAs2", "space_group": "Pa-3", "share_of_atoms": 0.118, "formation_energy_eV_per_atom": -0.345, "structure_is_from": "the Materials Project"}, {"formula": "MgPdAs", "space_group": "I4/mmm", "share_of_atoms": 0.059, "formation_energy_eV_per_atom": -0.636, "structure_is_from": "our own calculations"}, {"formula": "B6As", "space_group": "R-3m", "share_of_atoms": 0.011, "formation_energy_eV_per_atom": -0.21, "structure_is_from": "the Materials Project"}], "energy_above_that_mixture_meV_per_atom": 96}, "notes_on_the_results": {"notes": ["The formation energy is relative to hcp Mg, fcc Pd (ferromagnetic in r²SCAN, unlike the real metal; the moments lower that metal by about 10 meV per Pd atom), α-rhombohedral B and black As (not its usual form).", "No lower state came from starting with parallel spins."]}, "run_times": {"relaxation_and_ground_state": ["The learned potential PET-MAD, first guess at the structure, which DFT may not use (10 atoms): 13 s on 4 vCPUs (Intel Xeon).", "r²SCAN single point (10 atoms, 72 k-points, spin-polarised): 28 s on 4 vCPUs (Intel Xeon).", "r²SCAN single point, 4 runs (10 atoms): from 6 s (210 k-points, light settings) to 27 s (560 k-points) on 16 vCPUs (Intel Xeon), summing to 58 s.", "r²SCAN relaxation, 2 runs (10 atoms): 27 s (252 k-points, 5 steps) and 38 s (560 k-points, 6 steps) on 16 vCPUs (Intel Xeon).", "r²SCAN single point with band energies (10 atoms, 324 k-points, bands at 764 k-points): 24 s on 16 vCPUs (Intel Xeon).", "Together these used 42 vCPU-minutes."]}}